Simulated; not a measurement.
{"formula": "Hf3Si2", "space_group": "P4/mbm", "property": "Raman spectrum", "method": {"name": "harmonic modes at Γ, from force constants by perturbation theory in r²SCAN", "program": "The DFT code, with our own scripts for the modes and their symmetries", "known_error": "In our tests on 8 metals, half of 23 measured Raman lines were met within 2.1%, but three were 13 to 15% off."}, "notes": ["The lines' areas aren't calculated.", "The k-points can move a metal's low modes far: in our tests a denser mesh raised one by half in one metal, and made a large imaginary one real in another.", "The values leave out spin–orbit coupling."], "caution": "Some of these results are doubtful; see the notes after them.", "structure": {"cell": {"a": 7.001, "c": 3.658}, "sites": [["Hf", "2a", 0, 0, 0], ["Hf", "4h", 0.1732, 0.6732, 0.5], ["Si", "4g", 0.3764, 0.8764, 0]], "relaxed_in": "r²SCAN", "starting_structure": "a calculated one from the Materials Project"}, "values": {"lines_allowed_by_symmetry": 8, "strongest_line_cm-1": null, "strongest_line_percent_of_area": null, "strongest_line_efficiency_1e-9_per_cm_per_sr": null, "total_efficiency_1e-9_per_cm_per_sr": null, "lines": [{"frequency_cm-1": 113, "symmetry": "B1g", "kinetic_energy_and_motion": "Hf 98%"}, {"frequency_cm-1": 118, "symmetry": "A1g", "kinetic_energy_and_motion": "Hf 97%"}, {"frequency_cm-1": 133, "symmetry": "Eg", "kinetic_energy_and_motion": "Hf 96%"}, {"frequency_cm-1": 151, "symmetry": "B2g", "kinetic_energy_and_motion": "Hf 100%"}, {"frequency_cm-1": 313, "symmetry": "Eg", "kinetic_energy_and_motion": "Si 96%"}, {"frequency_cm-1": 324, "symmetry": "B1g", "kinetic_energy_and_motion": "Si 98%"}, {"frequency_cm-1": 395, "symmetry": "A1g", "kinetic_energy_and_motion": "Si 97%; stretches Si–Si"}, {"frequency_cm-1": 419, "symmetry": "B2g", "kinetic_energy_and_motion": "Si 100%; stretches Si–Si"}], "optical_modes_by_where_symmetry_allows_them": {"Raman": "2A1g + 2B1g + 2B2g + 2Eg", "infrared": "2A2u + 5Eu", "neither Raman nor infrared": "A1u + 2A2g + 2B1u"}}, "ground_state": {"method": "r²SCAN", "program": "dft", "energy_above_hull_meV_per_atom": 0, "magnetic_order": "none"}, "notes_on_the_results": {"notes": ["In r²SCAN the crystal has no gap, so any laser would be in resonance.", "A separate calculation of its harmonic spectrum, by frozen waves, found no imaginary mode at its own wavevectors."]}, "run_times": {"this_property": ["r²SCAN DFPT Γ-point phonons with their ground state (10 atoms, 450 k-points): 8.9 min on 16 vCPUs (AMD EPYC)."]}}